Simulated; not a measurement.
{"subject": "Segregation of Zn in place of Co to the coincidence interface of Si-terminated CoSi2(111) with Ta-terminated WC-type TaN(0001)", "series": ["Guests in place of Co at the coincidence interface of Si-terminated CoSi2(111) with Ta-terminated WC-type TaN(0001), in which the guest changes", "Zn in place of Co at the interfaces of CoSi2 (fluorite), in which the other material or the faces that meet changes"], "method": "Plane-wave PAW r²SCAN, at a cutoff of 510 eV, with no spin–orbit coupling, zero-point energy or entropy. The periodic cell has 189 sites and one guest for every 0.86 nm² of the interface, 9.9 Å from its images. Its size is fixed, and its second interface, whose atoms are held, is 15.5 Å away across the CoSi2. The learned potential PET-MAD proposed forms at the interface from 50 starts. r²SCAN relaxed 7 of those forms, mostly the likeliest to be lowest. The perfect crystal, in a cell of 96 sites, was searched likewise. Throughout, the perfect crystal included, the guest replaces one Co atom. It may prefer another sort of site, which isn't compared here. A guest beside a vacancy wasn't tried, and a large one may lie lower there. Nor was it tried on the sites of the TaN or inside that, where it may lie lower. Relaxations ran to 0.015 eV/Å, looser than the program's default, on 4 k-points with a Gaussian smearing of 0.25 eV. Each energy is a single point on 24 k-points, at a smearing of 0.15 eV, with a search for lower electronic states, extrapolated to no smearing. In those the program solves a few k-points and interpolates to the rest, which isn't its default, and the search's trials take a coarser mesh. The other cells' meshes are about as dense. The other methods are such single points on r²SCAN's lowest structures, scaled to their own volume of CoSi2: PBEsol (480 eV, lengths × 0.9993) and RPBE (480 eV, lengths × 1.0144). Neighbours are an element's atoms up to 1.25 times as far as its nearest. A segregation energy is a form's energy less that of the guest's lowest form in the perfect crystal, so a negative one means that the interface binds it. Whether the guest would dissolve or precipitate isn't tested.", "known_errors": "In our tests on 6 cases at interfaces, twice the area moved the lowest segregation energy by 0.04 eV on average (8% of the mean size, and at most 0.11 eV), and the change in the work of separation by 0.07 eV on average (8% of the mean size, and at most 0.18 eV). Harder searches on other potentials found a form over 0.05 eV lower, in the bulk or at the interface, in none of 20 random cases, and on the faces in 4 of 20. None of those tests had a compound wire or SiO2. ", "lab_check": "Too few measurements could be compared to pass or fail our segregation energies at interfaces. Against the only one, a loosely measured enthalpy at Al's interface with Al₂O₃, r²SCAN bound the guest too weakly, by 57% of the measured size.", "clean_interface": {"method": "r²SCAN", "surface_cells_of_wire_and_partner": [7, 12], "angle_between_their_shortest_lattice_vectors_deg": 10.9, "wire_strain_percent": 0, "partner_principal_strains_percent": [-2.2, -2.2], "wire_thickness_A": 15.5, "partner_thickness_A": 11.0, "wire_atoms_in_a_full_layer": 21, "wire_atoms_added_at_the_interface": 0, "wires_outer_layers": [{"atoms": 21, "spacing_from_the_partners_first_layer_A": 2.78}], "pairs_across_the_interface": {"Co-N": {"shortest_A": 3.96}, "Co-Ta": {"shortest_A": 2.75, "within_3.55_A": {"pairs_per_nm2": 21.0, "mean_A": 3.06}}, "Si-N": {"shortest_A": 3.57}, "Si-Ta": {"shortest_A": 2.42, "within_3.37_A": {"pairs_per_nm2": 25.7, "mean_A": 2.79}}}, "a_layer_of_the_wire": "It has 3 planes, over which its values are means. The outermost plane is 2.15 Å from the partner's first layer.", "work_of_separation_J_m2": 3.88, "work_of_parting_one_layer_within_the_wire_J_m2": 2.96, "found_by": "learned potentials' searches over translations and the number of the wire's formula units, with the lowest forms relaxed in r²SCAN. The orientation and termination were chosen, and the interface was kept sharp."}, "in_the_perfect_crystal": [{"form": "in place of Co", "r²SCAN": {"site_without_the_guest": {"neighbours": "8 Si at a mean 2.30 Å", "Voronoi_volume_A3": 10.6}, "guest_to_neighbours_A": {"Si": [2.43, 2.43, 2.43, 2.43, 2.43, 2.43, 2.44, 2.44]}, "guest_Voronoi_volume_A3": 12.5, "largest_move_of_the_host_A": 0.14, "guest_Bader_charge_e": -0.5}}], "at_the_interface": [{"form": "in place of Co, 1.4 Å from the plane (the roomiest site)", "such_places_per_nm2": 1.17, "r²SCAN": {"site_without_the_guest": {"neighbours": "7 Si at a mean 2.39 Å and 3 Ta at a mean 3.03 Å", "Voronoi_volume_A3": 12.5}, "guest_off_that_site_A": 0.46, "guest_to_neighbours_A": {"Si": [2.41, 2.41, 2.47, 2.53, 2.68, 2.86, 2.92], "Ta": [2.69, 2.9, 2.95]}, "guest_Voronoi_volume_A3": 14.8, "largest_move_of_the_host_A": 0.58, "guest_Bader_charge_e": -0.07, "segregation_energy_eV": -0.33}}, {"form": "in place of Co, 1.5 Å from the plane", "such_places_per_nm2": 1.17, "r²SCAN": {"site_without_the_guest": {"neighbours": "7 Si at a mean 2.36 Å and 3 Ta at a mean 3.12 Å", "Voronoi_volume_A3": 12.4}, "guest_off_that_site_A": 0.43, "guest_to_neighbours_A": {"Si": [2.42, 2.44, 2.48, 2.55, 2.61, 2.89, 2.9], "Ta": [2.69, 2.85, 3.05]}, "guest_Voronoi_volume_A3": 14.8, "largest_move_of_the_host_A": 0.53, "guest_Bader_charge_e": -0.06, "segregation_energy_eV": -0.33}}, {"form": "in place of Co, 1.1 Å from the plane", "such_places_per_nm2": 1.17, "r²SCAN": {"site_without_the_guest": {"neighbours": "7 Si at a mean 2.27 Å", "Voronoi_volume_A3": 11.2}, "guest_off_that_site_A": 0.95, "guest_to_neighbours_A": {"Si": [2.42, 2.42, 2.48, 2.54, 2.62, 2.9, 2.91], "Ta": [2.67, 2.91, 3.0]}, "guest_Voronoi_volume_A3": 14.7, "largest_move_of_the_host_A": 1.05, "guest_Bader_charge_e": -0.08, "segregation_energy_eV": -0.08}}, {"form": "in place of Co, 1.4 Å from the plane", "such_places_per_nm2": 1.17, "r²SCAN": {"site_without_the_guest": {"neighbours": "7 Si at a mean 2.34 Å and 3 Ta at a mean 3.02 Å", "Voronoi_volume_A3": 11.8}, "guest_off_that_site_A": 0.33, "guest_to_neighbours_A": {"Si": [2.41, 2.43, 2.46, 2.48, 2.54, 2.81, 2.84], "Ta": [2.73, 2.85, 3.37]}, "guest_Voronoi_volume_A3": 14.3, "largest_move_of_the_host_A": 0.36, "guest_Bader_charge_e": -0.18, "segregation_energy_eV": 0.17}}, {"form": "in place of Co, 1.5 Å from the plane", "such_places_per_nm2": 1.17, "r²SCAN": {"site_without_the_guest": {"neighbours": "7 Si at a mean 2.32 Å and 3 Ta at a mean 3.08 Å", "Voronoi_volume_A3": 11.5}, "guest_off_that_site_A": 0.49, "guest_to_neighbours_A": {"Si": [2.38, 2.41, 2.41, 2.43, 2.55, 2.82, 2.91], "Ta": [2.69, 2.93, 3.28]}, "guest_Voronoi_volume_A3": 14.1, "largest_move_of_the_host_A": 0.52, "guest_Bader_charge_e": -0.25, "segregation_energy_eV": 0.33}}, {"form": "in place of Co, 1.5 Å from the plane", "such_places_per_nm2": 1.17, "r²SCAN": {"site_without_the_guest": {"neighbours": "7 Si at a mean 2.33 Å and 3 Ta at a mean 2.98 Å", "Voronoi_volume_A3": 11.4}, "guest_off_that_site_A": 0.43, "guest_to_neighbours_A": {"Si": [2.34, 2.4, 2.41, 2.43, 2.57, 2.77, 2.77], "Ta": [2.78, 2.85, 3.21]}, "guest_Voronoi_volume_A3": 13.8, "largest_move_of_the_host_A": 0.63, "guest_Bader_charge_e": -0.3, "segregation_energy_eV": 0.49}}, {"form": "in place of Co, 1.9 Å from the plane (the tightest site)", "such_places_per_nm2": 1.17, "r²SCAN": {"site_without_the_guest": {"neighbours": "7 Si at a mean 2.23 Å and 1 Ta at a mean 2.94 Å", "Voronoi_volume_A3": 10.5}, "guest_to_neighbours_A": {"Si": [2.33, 2.34, 2.35, 2.39, 2.4, 2.42, 2.43], "Ta": [2.82]}, "guest_Voronoi_volume_A3": 12.4, "largest_move_of_the_host_A": 0.28, "guest_Bader_charge_e": -0.63, "segregation_energy_eV": 0.49}}], "lowest_form": {"segregation_energy_eV": {"r²SCAN": -0.33, "PBEsol": -0.41, "RPBE": -0.47}, "agreement": "The methods agree on the sign. In r²SCAN, PBEsol and RPBE the interface binds the guest. They span 0.14 eV, or 30% of the largest."}, "structure": {"about": "The lowest form at the interface, relaxed in r²SCAN, in Å, from the guest outwards. The interface is normal to z.", "cell": [[9.396, 3.255, 0.0], [-7.517, 6.51, 0.0], [-0.164, 0.915, 26.537]], "atoms": "Zn 0.00 0.00 0.00; Si 2.20 -0.98 0.07; Si -0.32 2.39 0.03; Si -2.29 -0.91 0.16; Si -0.11 -2.06 -1.47; Si 1.89 1.28 -1.39; Ta -1.28 -0.32 2.35; Si -2.04 1.40 -1.44; Ta 1.46 -0.88 2.35; Si -0.10 0.22 -2.91; Ta 0.62 1.80 2.26; Co 1.74 -3.05 -0.65; Co -1.86 -3.09 -0.37; Co 1.65 3.31 -0.36; Ta -0.37 -3.03 2.22; Co 3.79 0.29 -0.59; Ta -2.23 2.40 2.16; Co -3.86 0.25 -0.85; N -0.07 -1.44 3.77; N -0.97 1.31 3.71; Co -2.06 3.56 -0.40; Co -0.14 -1.92 -3.67; Co 1.76 1.30 -3.60; Ta 3.39 1.23 2.22; N 1.84 0.73 3.75; Si 0.01 -4.29 0.06; Co -1.94 1.35 -3.66; Si 3.68 -1.97 -1.46; Si -3.80 -1.94 -1.48; Si -3.91 2.28 0.07; Si 1.76 -3.03 -2.95; Ta -3.16 -2.53 2.16; Ta -4.08 0.21 2.10; Si -1.99 -3.04 -2.87; Si 3.70 0.23 -2.93; N -2.87 -0.90 3.67; Si 1.75 3.46 -2.85; Ta 2.40 -3.58 2.20; Si 1.76 -0.86 -4.45; Si -3.88 0.24 -3.07; Si -2.00 3.51 -2.89; Si -1.99 -0.82 -4.49; Ta 4.29 -1.43 2.14; N 2.77 -1.99 3.70; Si -0.08 2.43 -4.45; N 0.91 3.46 3.63; Ta -1.30 -0.35 5.15; Ta 1.53 -0.90 5.16; N -1.93 -3.61 3.62; Ta 0.59 1.82 5.14; Co 3.65 -1.93 -3.69; N -3.80 1.83 3.62; Si -5.61 -0.73 0.07; Si 5.62 -0.79 -0.02; Co -3.83 -1.96 -3.72; N -1.92 4.00 3.59; N 4.65 0.17 3.66; Ta -0.36 -3.08 5.12; Ta -2.24 2.36 5.10; Si -0.14 -4.09 -4.45; Si -5.78 1.29 -1.45; Si 3.64 2.38 -4.44; Si -0.14 -1.89 -5.98; Ta 3.41 1.27 5.13; Si 1.74 1.35 -5.94; Si -3.88 2.40 -4.45; Si -2.01 1.36 -5.97; Ta -3.18 -2.53 5.09; Ta -4.12 0.19 5.09; N -0.04 -1.45 6.58; N -5.67 -0.37 3.64; N -0.98 1.28 6.58; Ta -0.36 4.53 5.06; Ta 4.35 -1.44 5.10; N 1.85 0.73 6.60; Co 1.75 -0.81 -6.73; Co -5.80 1.31 -3.70; Co -2.02 -0.80 -6.76; Co -0.13 2.45 -6.73; Si 5.53 -0.86 -4.46; N -2.87 -0.90 6.56; Si 3.63 -1.90 -5.99; Ta -6.92 0.70 2.19; Si -3.89 -1.89 -6.01; N 2.79 -1.99 6.57; N 0.90 3.44 6.55; Si -0.13 0.28 -7.49; Ta 7.18 -1.98 1.98; N -1.93 -3.62 6.54; Ta -5.05 2.89 5.10; N -3.79 1.80 6.55; Si 7.42 -1.96 -1.35; Co -0.15 -4.05 -6.74; N -1.92 3.98 6.54; N -6.64 2.35 3.66; N 4.66 0.18 6.57; Ta -1.29 -0.36 8.01; Co -3.90 2.44 -6.73; Ta 1.54 -0.91 8.03; Ta 0.59 1.80 8.03; Si 1.74 -2.98 -7.51; Si -2.02 -2.97 -7.52; Si 3.62 0.28 -7.51; Si -5.79 1.36 -6.00; Si -3.91 0.27 -7.50; Co 7.40 -1.94 -3.62; Si 1.73 3.54 -7.51; Si -2.02 3.53 -7.49; Ta -0.35 -3.08 8.00; Ta -6.93 0.73 5.10; Ta -2.23 2.35 8.02; N -5.67 -0.37 6.57; Co 5.51 -0.81 -6.75; Ta 3.41 1.26 8.07; Co -5.80 -0.82 -6.73; Ta -3.17 -2.53 8.01; Ta -4.11 0.18 8.02; Ta -0.36 4.52 7.99; Si 1.74 -0.79 -9.02; Ta 4.35 -1.45 8.02; Si -2.04 -0.78 -9.03; Si -0.15 2.49 -9.02; N -0.01 -1.46 9.42; N -0.97 1.27 9.46; N -6.62 2.34 6.55; Si 7.39 -1.90 -5.95; N 1.85 0.71 9.51; Co -0.13 0.30 -9.79; Ta -5.04 2.88 8.00; Si -0.16 -4.03 -9.03; N -2.84 -0.89 9.44; N 2.80 -2.02 9.44; N 0.88 3.42 9.44; Si -3.93 2.48 -9.02; N -1.92 -3.61 9.41; N -3.78 1.78 9.46; Co 1.71 -2.95 -9.82; N -1.92 3.97 9.46; Co -2.04 -2.94 -9.83; Co 3.60 0.32 -9.82; Co -3.96 0.30 -9.79; Si 5.48 -0.75 -9.03; N 4.67 0.18 9.51; Co 1.71 3.58 -9.83; Ta -6.93 0.71 8.01; Si -2.04 1.40 -10.38; Si -0.16 -1.84 -10.59; Si -5.83 -0.78 -9.02; Si 1.72 1.41 -10.58; Ta -1.21 -0.36 10.87; Ta 1.54 -0.95 10.92; N -5.68 -0.37 9.51; Ta 0.61 1.85 10.95; Si 3.58 -1.84 -10.58; Ta -0.35 -3.09 10.92; Si -3.93 -1.85 -10.59; Ta -2.23 2.34 11.01; Co 5.47 -2.90 -9.79; Ta -3.13 -2.52 10.91; Ta -4.07 0.13 10.95; N -6.62 2.32 9.41; Ta 3.41 1.26 11.16; Ta -0.39 4.58 10.85; Ta 4.30 -1.46 10.95; Si -0.16 0.35 -12.03; Si -5.81 1.40 -10.60; Ta -5.08 2.81 10.86; Si 1.73 -2.91 -12.06; Si -2.08 -2.87 -12.06; Si 3.57 0.35 -12.07; Si -3.96 0.33 -12.04; Si 1.67 3.57 -12.07; Co -2.07 1.43 -12.57; Ta -6.96 0.73 10.91; Si 7.34 -1.84 -10.60; Si 1.50 0.31 13.07; Co -0.17 -1.82 -13.05; Co 1.75 1.51 -13.00; Si -2.27 0.34 13.04; Si -0.46 3.31 13.04; Si 5.44 -2.88 -12.04; Co 3.49 -1.81 -13.00; Co -3.91 -1.90 -13.00; Si -0.19 -3.99 -13.16; Si -3.95 3.39 13.04; Si 5.19 0.09 13.07; Si -5.86 0.14 13.07; Co -5.84 1.43 -13.08; Co 7.33 -1.81 -13.07"}, "run_times": ["relaxations with the learned potential PET-MAD, which propose the guest's sites, 2 runs (96 to 189 atoms): 77 to 624 s each on 16 vCPUs (AMD EPYC).", "r²SCAN relaxation, 15 runs (96 to 189 atoms): 70 to 2,660 s each on 8 vCPUs (AMD EPYC, Intel Xeon).", "r²SCAN single point, with a search for lower electronic states, in the DFT code, 2 runs (96 atoms): 453 to 477 s each on 8 vCPUs (AMD EPYC).", "PBEsol stresses of the perfect crystal, for its lattice, in the DFT code (3 atoms): 6 s on 16 vCPUs (AMD EPYC).", "PBEsol single point, with a search for lower electronic states, in the DFT code, 2 runs (96 atoms): 215 to 275 s each on 8 vCPUs (AMD EPYC).", "RPBE stresses of the perfect crystal, for its lattice, in the DFT code (3 atoms): 6 s on 16 vCPUs (AMD EPYC).", "RPBE single point, with a search for lower electronic states, in the DFT code, 2 runs (96 atoms): 219 to 225 s each on 8 vCPUs (AMD EPYC).", "r²SCAN single point, with a search for lower electronic states, in the DFT code (189 atoms): 69 s on one H200.", "r²SCAN single point, with a search for lower electronic states, in the DFT code, 7 runs (189 atoms): 69 to 87 s each on one H100.", "PBEsol single point, with a search for lower electronic states, in the DFT code (189 atoms): 1,094 s on 16 vCPUs (AMD EPYC 9755).", "PBEsol single point, with a search for lower electronic states, in the DFT code (189 atoms): 41 s on one H200.", "RPBE single point, with a search for lower electronic states, in the DFT code (189 atoms): 2,397 s on 16 vCPUs (Intel Xeon Platinum 8124M).", "RPBE single point, with a search for lower electronic states, in the DFT code (189 atoms): 30 s on one H200."]}